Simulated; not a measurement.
{"formula": "AgIn3P2Se2", "space_group": "P-4m2", "property": "point defect", "of": {"defect": "C on P's site"}, "method": {"name": "r²SCAN+rVV10 supercell at one k-point, searched from several starting structures in PBEsol, corrected for its size, and set against HSE06's band edges", "program": "VASP 6.6.1, with our DFT code for the band edges and the permittivity, and pydefect 0.10.1 for the correction", "known_error": "Twenty-four acceptors' levels were 0.26 eV from measured ones on average, and mostly too deep; formation energies were 0.5 eV off for Schottky and Frenkel pairs, nearly all in halides, and a like calculation of neutral oxygen vacancies was 0.8 eV off."}, "notes": ["Charges from +1 to −1 were calculated, in a supercell of 64 atoms whose images lie 11.8 Å apart. There, at one mean-value k-point, away from Γ, VASP relaxed eight defect structures with PBEsol, and then, with r²SCAN+rVV10, the best at each charge that the defect held. A relaxation stops, often at its first step in the second functional, once it is predicted to gain under 4 meV more in the first or 8 meV in the second, and that gain is counted. One that runs out of steps may have up to 50 meV left. The size correction (after Kumagai and Oba) uses a static permittivity of 10.3 to 11.2 by axis, from our DFT code's perturbation theory with r²SCAN. That functional gives this crystal a direct gap of only 0.47 eV, so the permittivity is a rough one, from a coarse k-mesh that avoids the points of high symmetry.", "Only the nearest neighbours are listed, so longer bonds may be left out.", "The remaining notes are on the crystal's structure and ground state.", "r²SCAN+rVV10 puts Cu's and Ag's filled d levels too high, so such a compound's gap is typically 0.6 to 1.1 eV too narrow, and can close."], "structure": {"cell": {"a": 4.175, "c": 12.172}, "sites": [["Ag", "1a", 0, 0, 0], ["In", "1d", 0, 0, 0.5], ["In", "2f", 0.5, 0.5, 0.2597], ["P", "2g", 0, 0.5, 0.3795], ["Se", "2g", 0, 0.5, 0.8686]], "relaxed_in": "r²SCAN+rVV10", "starting_structure": "a calculated one, made by putting other elements into a structure from the Materials Project or the Crystallography Open Database and relaxing it with the learned potential PET-OMat"}, "values": {"host_band_gap_eV": 0.94, "stable_charges": [0, -1], "transition_levels": [{"charges": "0/-1", "above_valence_band_eV": 0.07, "below_conduction_band_eV": 0.88, "kind": "shallow acceptor"}], "formation_energy_with_fermi_level_at_valence_band_top_eV": {"0": 3.31, "-1": 3.38}, "formation_energy_with_fermi_level_in_mid_gap_eV": 2.91, "growth_for_these_energies": {"favours_the_defect": "most", "chemical_potentials_from_elements_at_0_K_eV": {"C": 0.0, "P": -0.06}, "in_equilibrium_with": ["the phases into which the crystal would decompose, in its place", "elemental Ag", "elemental C", "solid AgP₂ from the Materials Project"]}}, "ground_state": {"method": "r²SCAN+rVV10", "program": "our DFT code", "energy_above_hull_meV_per_atom": 12, "magnetic_order": "none"}, "notes_on_the_results": {"notes": ["Aligned by the mean electrostatic potential, HSE06's valence-band top lies 0.33 eV below r²SCAN+rVV10's, and its conduction-band bottom 0.18 eV above r²SCAN+rVV10's, whose gap is 0.43 eV with the supercell's settings. Unless it is said below, a deep level stays put while those edges move, so its depth changes by that edge's shift.", "The level (0/−1) is shallow: no deeper state of its hole was found by a search that began in PBEsol, and a hydrogen-like model with a calculated band mass of 0.57 free-electron masses binds it by roughly 0.065 eV.", "At a charge of −1, it has 4 In at 2.22 Å, where P had 4 In at 2.55 Å.", "These energies put the crystal 12 meV per atom above its competing phases of other formulas, which is within the functional's error, so it is taken as level with them, which narrows the chemical potentials' range or fixes them."]}, "run_times": {"this_property": ["Our DFT code, r²SCAN single point, 2 runs (8 atoms): 8 s (50 k-points) and 14 s (243 k-points) on 4 vCPUs (AMD EPYC).", "Our DFT code, r²SCAN single point with band energies, 2 runs (8 atoms, 128 k-points): 12 s (bands at 3 k-points) and 20 s (bands at 78 k-points) on 4 vCPUs (AMD EPYC).", "Our DFT code, HSE06 single point, 2 runs (8 atoms, 147 k-points): 49 to 68 s each on 16 vCPUs (AMD EPYC).", "Our DFT code, r²SCAN single point with band energies (8 atoms, 147 k-points, bands at 4 k-points): 12 s on 4 vCPUs (AMD EPYC).", "Our DFT code, r²SCAN DFPT permittivity and Born charges with their ground state (8 atoms, 36 k-points): 3.8 min on 4 vCPUs (AMD EPYC).", "Our DFT code, r²SCAN DFPT Γ-point phonons with their ground state (8 atoms, 36 k-points): 12 min on 4 vCPUs (AMD EPYC).", "pydefect, finite-size charge corrections, 7 runs: 2 to 3 s each on 4 vCPUs (AMD EPYC), summing to 18 s.", "Its runs, timed or not, include those on the perfect crystal, and any on an element, but not those behind its hull of competing phases."]}}